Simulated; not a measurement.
{"material": "Al₀.₁₈₇₅Ga₀.₈₁₂₅N/In₀.₁₂₅Al₀.₅Ga₀.₃₇₅N on GaN(10−10)", "family": "junctions of wurtzite nitrides and oxides", "design": {"substrate": "GaN", "face": "10-10", "first": "Al0.1875Ga0.8125N", "second": "In0.125Al0.5Ga0.375N"}, "junction": "Al₀.₁₈₇₅Ga₀.₈₁₂₅N/In₀.₁₂₅Al₀.₅Ga₀.₃₇₅N on GaN(10−10)", "substrate": "GaN", "face": "10-10", "method": "VASP. Each layer is strained to the substrate's lattice and relaxed in r²SCAN+rVV10. Its band edges are HSE06's, plus the shift that spin–orbit coupling gives the valence edge in r²SCAN. A superlattice of the two, relaxed in r²SCAN, lines them up. An alloy's conduction edge is the centre of its lowest unfolded valley.", "check_against_measurements": {"summary": "Against ten measured wurtzite junctions, all with GaN or ZnO as one side, changes in the barrier for holes were worse than predicting none. That comes from ScAlN on GaN, which missed a second-hand value (Jin et al., 2020, as quoted by Lonergan et al., 2026) by 0.79 eV. Our DFT code gives the same barrier within 0.01, and the cause is unchecked. Scandium was left out of these rules after that was seen. The other nine missed by 0.07 on average, where their measured barriers average only 0.11 and none is over 0.25, so they miss the bar too. Of four barriers for electrons, two came out at about half the measured value, and one at over twice it. Larger barriers are unchecked, and the gaps weren't scored.", "properties": {"barrier for electrons": {"bar": "missed, with only four measured junctions against the six needed, which were 0.18 eV off on barriers that average 0.33", "least_change_taken_as_resolved": "0.35 eV"}, "barrier for holes": {"bar": "missed, with an error in a change of 0.25 eV, or 0.09 without one junction with scandium, where predicting no change has 0.17 and the bar is half of that", "least_change_taken_as_resolved": "0.35 eV"}}, "failed": {"barrier for holes, counting one junction with scandium, which was then left out of the family": "an error in a change of 0.25 eV, against a bar of 0.09 and 0.17 for predicting no change"}}, "limits": "The atoms are at rest and the interfaces abrupt. Each layer is taken as coherent and uniform, whether or not it could be grown so. This method's gaps are mostly too small, by up to about 0.3 eV in cubic III–V compounds, 0.5 in cubic II–VI ones and 0.9 in ZnO, so it can close a narrow gap that is really open. An alloy's small cell can split its top valence bands without any strain, which lifts its valence edge. The small cell also mixes the valleys, so the conduction edge can lie 0.3 eV above the cell's lowest level, and is then uncertain by about 0.1.", "definition": "A barrier is the step in energy that a carrier meets in passing from the first layer into the second, as the mean of the superlattice's two interfaces. For electrons it is the second layer's conduction edge less the first's, and for holes the first layer's valence edge less the second's.", "barriers_eV": {"HSE06": {"electrons": -0.031, "holes": -0.009}, "HSE06 with spin–orbit coupling": {"electrons": -0.031, "holes": -0.007}}, "alignment_as_calculated": "of type I, with both carriers in the second layer, though its smaller barrier is near enough to zero for the method's error to change the type", "first_layer": {"material": "Al0.1875Ga0.8125N", "cell": "one special quasirandom structure of 32 atoms", "unstrained_a_by_Vegards_law_A": 3.167, "mean_strain_in_plane_percent": 0.62, "strain_along_growth_axis_percent": -0.4, "mean_tensile_stress_in_plane_GPa": 2.4, "mean_bond_lengths_A": {"Al–N": 1.901, "Ga–N": 1.951}, "band_gap_eV": {"HSE06": 3.503, "HSE06 with spin–orbit coupling": 3.503}, "HSE06_valleys_above_conduction_edge_eV": {"Γ": [0.0], "U": [1.94, 1.92, 1.94], "K": [2.7], "M": [2.94, 2.83, 2.94]}, "r2SCAN_splitting_of_top_two_valence_bands_by_strain_and_the_cells_low_symmetry_eV": 0.045, "structure_before_relaxing": {"cell_A": [[10.362, 0.0, 0.0], [0.0, 6.364, 0.0], [0.0, -3.182, 5.465]], "symbols": ["Al", "N", "Ga", "N", "Ga", "N", "Ga", "N", "Al", "N", "Ga", "N", "Ga", "N", "Al", "N", "Ga", "N", "Ga", "N", "Ga", "N", "Ga", "N", "Ga", "N", "Ga", "N", "Ga", "N", "Ga", "N"], "positions_A": [[1.295, 0.0, 1.822], [3.238, 0.0, 1.822], [3.886, 1.591, 0.911], [0.648, 1.591, 0.911], [1.295, -1.591, 4.554], [3.238, -1.591, 4.554], [3.886, 0.0, 3.643], [0.648, 0.0, 3.643], [1.295, 3.182, 1.822], [3.238, 3.182, 1.822], [3.886, 4.773, 0.911], [0.648, 4.773, 0.911], [1.295, 1.591, 4.554], [3.238, 1.591, 4.554], [3.886, 3.182, 3.643], [0.648, 3.182, 3.643], [6.476, 0.0, 1.822], [8.419, 0.0, 1.822], [9.067, 1.591, 0.911], [5.829, 1.591, 0.911], [6.476, -1.591, 4.554], [8.419, -1.591, 4.554], [9.067, 0.0, 3.643], [5.829, 0.0, 3.643], [6.476, 3.182, 1.822], [8.419, 3.182, 1.822], [9.067, 4.773, 0.911], [5.829, 4.773, 0.911], [6.476, 1.591, 4.554], [8.419, 1.591, 4.554], [9.067, 3.182, 3.643], [5.829, 3.182, 3.643]]}, "structure_after_relaxing": {"cell_A": [[10.362, 0.0, 0.0], [0.0, 6.364, 0.0], [0.0, -3.182, 5.463]], "symbols": ["Al", "N", "Ga", "N", "Ga", "N", "Ga", "N", "Al", "N", "Ga", "N", "Ga", "N", "Al", "N", "Ga", "N", "Ga", "N", "Ga", "N", "Ga", "N", "Ga", "N", "Ga", "N", "Ga", "N", "Ga", "N"], "positions_A": [[1.288, -0.0, 1.819], [3.183, -0.0, 1.817], [3.862, 1.591, 0.918], [0.695, 1.594, 0.954], [1.302, -1.594, 4.55], [3.261, -1.626, 4.528], [3.874, 0.0, 3.638], [0.672, 0.0, 3.609], [1.299, 3.182, 1.821], [3.204, 3.182, 1.857], [3.862, 4.773, 0.918], [0.695, 4.77, 0.954], [1.302, 1.594, 4.55], [3.261, 1.626, 4.528], [3.868, 3.182, 3.636], [0.668, 3.182, 3.606], [6.475, 0.0, 1.818], [8.43, -0.0, 1.813], [9.086, 1.593, 0.915], [5.82, 1.591, 0.918], [6.463, -1.598, 4.55], [8.427, -1.593, 4.551], [9.073, -0.0, 3.644], [5.83, 0.0, 3.645], [6.465, 3.182, 1.825], [8.421, 3.182, 1.816], [9.086, 4.771, 0.915], [5.82, 4.773, 0.918], [6.463, 1.598, 4.55], [8.427, 1.593, 4.551], [9.076, 3.182, 3.641], [5.772, 3.182, 3.644]]}}, "second_layer": {"material": "In0.125Al0.5Ga0.375N", "cell": "one special quasirandom structure of 32 atoms", "unstrained_a_by_Vegards_law_A": 3.187, "mean_strain_in_plane_percent": 0.3, "strain_along_growth_axis_percent": -0.19, "mean_tensile_stress_in_plane_GPa": 0.8, "mean_bond_lengths_A": {"Al–N": 1.904, "Ga–N": 1.959, "In–N": 2.098}, "band_gap_eV": {"HSE06": 3.463, "HSE06 with spin–orbit coupling": 3.465}, "HSE06_valleys_above_conduction_edge_eV": {"Γ": [0.0], "U": [1.87, 1.82, 1.87], "K": [2.48], "M": [2.73, 2.72, 2.81]}, "r2SCAN_splitting_of_top_two_valence_bands_by_strain_and_the_cells_low_symmetry_eV": 0.135, "structure_before_relaxing": {"cell_A": [[10.362, 0.0, 0.0], [0.0, 6.364, 0.0], [0.0, -3.182, 5.51]], "symbols": ["Al", "N", "Ga", "N", "Ga", "N", "Al", "N", "Al", "N", "Ga", "N", "Al", "N", "In", "N", "Ga", "N", "Al", "N", "In", "N", "Al", "N", "Ga", "N", "Al", "N", "Al", "N", "Ga", "N"], "positions_A": [[1.295, 0.0, 1.837], [3.238, 0.0, 1.837], [3.886, 1.591, 0.918], [0.648, 1.591, 0.918], [1.295, -1.591, 4.592], [3.238, -1.591, 4.592], [3.886, 0.0, 3.673], [0.648, 0.0, 3.673], [1.295, 3.182, 1.837], [3.238, 3.182, 1.837], [3.886, 4.773, 0.918], [0.648, 4.773, 0.918], [1.295, 1.591, 4.592], [3.238, 1.591, 4.592], [3.886, 3.182, 3.673], [0.648, 3.182, 3.673], [6.476, 0.0, 1.837], [8.419, 0.0, 1.837], [9.067, 1.591, 0.918], [5.829, 1.591, 0.918], [6.476, -1.591, 4.592], [8.419, -1.591, 4.592], [9.067, 0.0, 3.673], [5.829, 0.0, 3.673], [6.476, 3.182, 1.837], [8.419, 3.182, 1.837], [9.067, 4.773, 0.918], [5.829, 4.773, 0.918], [6.476, 1.591, 4.592], [8.419, 1.591, 4.592], [9.067, 3.182, 3.673], [5.829, 3.182, 3.673]]}, "structure_after_relaxing": {"cell_A": [[10.362, 0.0, 0.0], [0.0, 6.364, 0.0], [0.0, -3.182, 5.509]], "symbols": ["Al", "N", "Ga", "N", "Ga", "N", "Al", "N", "Al", "N", "Ga", "N", "Al", "N", "In", "N", "Ga", "N", "Al", "N", "In", "N", "Al", "N", "Ga", "N", "Al", "N", "Al", "N", "Ga", "N"], "positions_A": [[1.263, -0.008, 1.837], [3.177, -0.013, 1.873], [3.81, 1.598, 0.936], [0.652, 1.579, 0.973], [1.248, -1.568, 4.599], [3.206, -1.464, 4.619], [3.818, 0.025, 3.672], [0.637, 0.048, 3.638], [1.233, 3.19, 1.812], [3.104, 3.199, 1.72], [3.851, 4.768, 0.907], [0.62, 4.784, 0.918], [1.249, 1.57, 4.608], [3.122, 1.465, 4.633], [3.867, 3.16, 3.661], [0.716, 3.138, 3.653], [6.468, 0.011, 1.852], [8.472, -0.003, 1.841], [9.126, 1.576, 0.937], [5.759, 1.597, 1.034], [6.533, -1.546, 4.604], [8.66, -1.559, 4.614], [9.115, 0.01, 3.662], [5.725, 0.142, 3.643], [6.528, 3.179, 1.819], [8.502, 3.171, 1.784], [9.072, 4.774, 0.915], [5.852, 4.776, 0.875], [6.512, 1.571, 4.586], [8.434, 1.53, 4.615], [9.111, 3.149, 3.669], [5.986, 3.063, 3.64]]}}, "superlattice_before_relaxing": {"cell_A": [[10.362, 0.0, 0.0], [0.0, 6.364, 0.0], [0.0, 0.0, 21.945]], "symbols": ["Al", "N", "Ga", "N", "Ga", "N", "Ga", "N", "Al", "N", "Ga", "N", "Ga", "N", "Al", "N", "Ga", "N", "Ga", "N", "Ga", "N", "Ga", "N", "Ga", "N", "Ga", "N", "Ga", "N", "Ga", "N", "Al", "N", "Ga", "N", "Ga", "N", "Ga", "N", "Al", "N", "Ga", "N", "Ga", "N", "Al", "N", "Ga", "N", "Ga", "N", "Ga", "N", "Ga", "N", "Ga", "N", "Ga", "N", "Ga", "N", "Ga", "N", "Al", "N", "Ga", "N", "Ga", "N", "Al", "N", "Al", "N", "Ga", "N", "Al", "N", "In", "N", "Ga", "N", "Al", "N", "In", "N", "Al", "N", "Ga", "N", "Al", "N", "Al", "N", "Ga", "N", "Al", "N", "Ga", "N", "Ga", "N", "Al", "N", "Al", "N", "Ga", "N", "Al", "N", "In", "N", "Ga", "N", "Al", "N", "In", "N", "Al", "N", "Ga", "N", "Al", "N", "Al", "N", "Ga", "N"], "positions_A": [[1.288, -0.0, 1.819], [3.183, 6.364, 1.817], [3.862, 1.591, 0.918], [0.695, 1.594, 0.954], [1.302, 4.77, 4.55], [3.261, 4.738, 4.528], [3.874, 0.0, 3.638], [0.672, 0.0, 3.609], [1.299, 3.182, 1.821], [3.204, 3.182, 1.857], [3.862, 4.773, 0.918], [0.695, 4.77, 0.954], [1.302, 1.594, 4.55], [3.261, 1.626, 4.528], [3.868, 3.182, 3.636], [0.668, 3.182, 3.606], [6.475, -0.0, 1.818], [8.43, -0.0, 1.813], [9.086, 1.593, 0.915], [5.82, 1.591, 0.918], [6.463, 4.766, 4.55], [8.427, 4.771, 4.551], [9.073, 6.364, 3.644], [5.83, 0.0, 3.645], [6.465, 3.182, 1.825], [8.421, 3.182, 1.816], [9.086, 4.771, 0.915], [5.82, 4.773, 0.918], [6.463, 1.598, 4.55], [8.427, 1.593, 4.551], [9.076, 3.182, 3.641], [5.772, 3.182, 3.644], [1.288, 3.182, 7.282], [3.183, 3.182, 7.28], [3.862, 4.773, 6.381], [0.695, 4.776, 6.417], [1.302, 1.588, 10.013], [3.261, 1.556, 9.991], [3.874, 3.182, 9.101], [0.672, 3.182, 9.073], [1.299, -0.0, 7.284], [3.204, 0.0, 7.32], [3.862, 1.591, 6.381], [0.695, 1.588, 6.417], [1.302, 4.776, 10.013], [3.261, 4.808, 9.991], [3.868, 0.0, 9.099], [0.668, 0.0, 9.069], [6.475, 3.182, 7.281], [8.43, 3.182, 7.277], [9.086, 4.775, 6.378], [5.82, 4.773, 6.381], [6.463, 1.584, 10.013], [8.427, 1.589, 10.014], [9.073, 3.182, 9.107], [5.83, 3.182, 9.108], [6.465, 0.0, 7.288], [8.421, 0.0, 7.279], [9.086, 1.589, 6.378], [5.82, 1.591, 6.381], [6.463, 4.78, 10.013], [8.427, 4.775, 10.014], [9.076, 6.364, 9.105], [5.772, -0.0, 9.107], [1.263, 6.356, 12.764], [3.177, 6.351, 12.8], [3.81, 1.598, 11.863], [0.652, 1.579, 11.9], [1.248, 4.796, 15.525], [3.206, 4.9, 15.546], [3.818, 0.025, 14.599], [0.637, 0.048, 14.565], [1.233, 3.19, 12.739], [3.104, 3.199, 12.647], [3.851, 4.768, 11.833], [0.62, 4.784, 11.845], [1.249, 1.57, 15.534], [3.122, 1.465, 15.56], [3.867, 3.16, 14.588], [0.716, 3.138, 14.58], [6.468, 0.011, 12.778], [8.472, 6.361, 12.767], [9.126, 1.576, 11.863], [5.759, 1.597, 11.961], [6.533, 4.818, 15.53], [8.66, 4.805, 15.541], [9.115, 0.01, 14.588], [5.725, 0.142, 14.57], [6.528, 3.179, 12.745], [8.502, 3.171, 12.711], [9.072, 4.774, 11.842], [5.852, 4.776, 11.801], [6.512, 1.571, 15.513], [8.434, 1.53, 15.542], [9.111, 3.149, 14.596], [5.986, 3.063, 14.567], [1.263, 3.174, 18.273], [3.177, 3.169, 18.309], [3.81, 4.78, 17.372], [0.652, 4.761, 17.409], [1.248, 1.614, 21.035], [3.206, 1.718, 21.055], [3.818, 3.207, 20.108], [0.637, 3.23, 20.074], [1.233, 0.008, 18.248], [3.104, 0.017, 18.156], [3.851, 1.586, 17.343], [0.62, 1.602, 17.354], [1.249, 4.752, 21.044], [3.122, 4.647, 21.069], [3.867, 6.342, 20.097], [0.716, 6.32, 20.089], [6.468, 3.193, 18.288], [8.472, 3.179, 18.277], [9.126, 4.758, 17.373], [5.759, 4.779, 17.47], [6.533, 1.636, 21.04], [8.66, 1.623, 21.05], [9.115, 3.192, 20.098], [5.725, 3.324, 20.079], [6.528, 6.361, 18.255], [8.502, 6.353, 18.22], [9.072, 1.592, 17.351], [5.852, 1.594, 17.311], [6.512, 4.753, 21.022], [8.434, 4.712, 21.051], [9.111, 6.331, 20.105], [5.986, 6.245, 20.076]]}, "superlattice_after_relaxing": {"cell_A": [[10.362, 0.0, 0.0], [0.0, 6.364, 0.0], [0.0, 0.0, 21.945]], "symbols": ["Al", "N", "Ga", "N", "Ga", "N", "Ga", "N", "Al", "N", "Ga", "N", "Ga", "N", "Al", "N", "Ga", "N", "Ga", "N", "Ga", "N", "Ga", "N", "Ga", "N", "Ga", "N", "Ga", "N", "Ga", "N", "Al", "N", "Ga", "N", "Ga", "N", "Ga", "N", "Al", "N", "Ga", "N", "Ga", "N", "Al", "N", "Ga", "N", "Ga", "N", "Ga", "N", "Ga", "N", "Ga", "N", "Ga", "N", "Ga", "N", "Ga", "N", "Al", "N", "Ga", "N", "Ga", "N", "Al", "N", "Al", "N", "Ga", "N", "Al", "N", "In", "N", "Ga", "N", "Al", "N", "In", "N", "Al", "N", "Ga", "N", "Al", "N", "Al", "N", "Ga", "N", "Al", "N", "Ga", "N", "Ga", "N", "Al", "N", "Al", "N", "Ga", "N", "Al", "N", "In", "N", "Ga", "N", "Al", "N", "In", "N", "Al", "N", "Ga", "N", "Al", "N", "Al", "N", "Ga", "N"], "positions_A": [[1.286, -0.02, 1.805], [3.182, 6.341, 1.817], [3.82, 1.618, 0.98], [0.722, 1.594, 0.966], [1.294, 4.77, 4.559], [3.252, 4.742, 4.55], [3.868, -0.007, 3.646], [0.669, -0.006, 3.6], [1.296, 3.196, 1.826], [3.191, 3.198, 1.924], [3.86, 4.735, 0.929], [0.689, 4.764, 0.897], [1.295, 1.591, 4.548], [3.256, 1.62, 4.538], [3.865, 3.187, 3.675], [0.657, 3.185, 3.608], [6.466, -0.029, 1.84], [8.43, -0.007, 1.786], [9.131, 1.593, 0.911], [5.763, 1.589, 1.075], [6.465, 4.767, 4.586], [8.428, 4.771, 4.564], [9.07, 6.359, 3.635], [5.828, -0.019, 3.668], [6.457, 3.201, 1.865], [8.418, 3.176, 1.807], [9.078, 4.756, 0.874], [5.844, 4.764, 0.842], [6.459, 1.593, 4.559], [8.425, 1.588, 4.557], [9.07, 3.181, 3.644], [5.77, 3.197, 3.68], [1.281, 3.182, 7.296], [3.178, 3.181, 7.291], [3.856, 4.773, 6.396], [0.691, 4.775, 6.428], [1.285, 1.585, 10.028], [3.245, 1.54, 9.965], [3.864, 3.185, 9.113], [0.667, 3.186, 9.09], [1.291, 0.001, 7.293], [3.196, 0.001, 7.316], [3.856, 1.591, 6.39], [0.69, 1.59, 6.422], [1.286, 4.783, 10.038], [3.25, 4.829, 9.975], [3.863, 0.001, 9.081], [0.658, -0.001, 9.075], [6.473, 3.182, 7.299], [8.43, 3.181, 7.313], [9.085, 4.774, 6.4], [5.816, 4.772, 6.407], [6.47, 1.583, 10.007], [8.437, 1.584, 10.091], [9.068, 3.184, 9.157], [5.828, 3.19, 9.126], [6.464, 0.0, 7.3], [8.42, -0.0, 7.308], [9.081, 1.589, 6.395], [5.818, 1.592, 6.394], [6.467, 4.787, 10.035], [8.437, 4.782, 10.099], [9.07, 6.363, 9.142], [5.772, -0.002, 9.115], [1.259, 6.376, 12.776], [3.174, 6.373, 12.8], [3.85, 1.569, 11.804], [0.62, 1.578, 11.884], [1.259, 4.797, 15.515], [3.22, 4.894, 15.526], [3.824, 0.033, 14.592], [0.639, 0.055, 14.573], [1.232, 3.179, 12.726], [3.108, 3.186, 12.558], [3.853, 4.807, 11.82], [0.622, 4.794, 11.903], [1.257, 1.573, 15.534], [3.129, 1.475, 15.551], [3.854, 3.157, 14.531], [0.73, 3.136, 14.572], [6.475, 0.035, 12.761], [8.47, 6.369, 12.796], [9.077, 1.575, 11.871], [5.816, 1.595, 11.818], [6.524, 4.81, 15.492], [8.657, 4.805, 15.529], [9.117, 0.016, 14.597], [5.727, 0.157, 14.55], [6.533, 3.163, 12.708], [8.504, 3.18, 12.719], [9.075, 4.792, 11.883], [5.826, 4.783, 11.878], [6.513, 1.575, 15.5], [8.435, 1.537, 15.535], [9.117, 3.151, 14.592], [5.975, 3.047, 14.531], [1.272, 3.174, 18.259], [3.185, 3.169, 18.305], [3.821, 4.777, 17.361], [0.66, 4.762, 17.397], [1.272, 1.619, 21.02], [3.229, 1.732, 21.084], [3.833, 3.202, 20.102], [0.646, 3.227, 20.057], [1.245, 0.008, 18.238], [3.118, 0.016, 18.159], [3.861, 1.588, 17.335], [0.628, 1.602, 17.348], [1.267, 4.743, 21.021], [3.135, 4.625, 21.085], [3.864, 6.34, 20.117], [0.732, 6.319, 20.081], [6.476, 3.189, 18.27], [8.48, 3.18, 18.242], [9.13, 4.759, 17.351], [5.771, 4.778, 17.447], [6.524, 1.634, 21.063], [8.649, 1.626, 20.971], [9.123, 3.191, 20.048], [5.733, 3.311, 20.062], [6.53, 6.362, 18.243], [8.507, 6.354, 18.192], [9.078, 1.593, 17.334], [5.858, 1.594, 17.296], [6.506, 4.748, 20.996], [8.423, 4.706, 20.965], [9.118, 6.331, 20.067], [5.982, 6.252, 20.067]]}, "run_times": ["r²SCAN+rVV10 relaxation of a strained layer in VASP, 2 runs (32 atoms): 916 to 3,719 s each on 16 vCPUs (AMD EPYC, Intel Xeon).", "r²SCAN and HSE06 levels of a strained layer in VASP, 2 runs (32 atoms): 2,314 to 3,053 s each on 16 vCPUs (Intel Xeon).", "r²SCAN levels of a strained layer, without and with spin–orbit coupling, in VASP, 2 runs (32 atoms): 797 to 1,007 s each on 16 vCPUs (AMD EPYC, Intel Xeon).", "r²SCAN relaxation of the superlattice in VASP (128 atoms): 2,141 s on 60 vCPUs (Intel Xeon)."]}